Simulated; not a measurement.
{"material": "amorphous SiO₂/largely crystalline HfO₂ with an oxide layer of 50% Na and 50% Nb", "family": "dipole layers between amorphous silica and largely crystalline hafnia", "design": {"dopant": "Na", "codopant": "Nb", "share": 50}, "added_cations_1e14_per_cm2": {"Na": 3.63, "Nb": 3.63}, "method": "Learned potentials made this structure. NEP89 quenched the two films, and PET-MAD relaxed them, and then, with every mass set to 25 u, melted the middle of the stack at 5000 K, held it at 3200 K for 4.5 ps, cooled it to 1400 K in 9 ps and then to 100 K, and relaxed it. r²SCAN at 500 eV (PAW, Γ point, dipole correction) then relaxed it for up to 12 steps, towards 0.12 eV/Å. Atoms tagged 0 stayed where the potentials put them, and those tagged 2 moved as one body. The undoped stacks' and crystalline oxides' values were calculated beforehand in the DFT code, with the same PAW files. A threshold shift is the vacuum step of a blank, which is the same stack with a layer of HfO₂, less this stack's.", "check_against_measurements": "This method missed its check: for six elements, differences between mean shifts were 0.32 V off, where 0.25 was allowed and predicting no change gives 0.44. That supports a large change's direction, and not its size. The other quantities are unchecked. No measured shift was compared for Na. No measured shift was compared for Nb.", "limits": "There is no silicon channel, gate metal or fixed charge, and the layer was put at the interface by hand. The potentials have no explicit long-range electrostatics. PET-MAD's energies favour large dipoles more than r²SCAN's do, so it probably exaggerates differences between layers. The slab's free faces can set its gap. The melt's height is fixed by an assumed volume for each oxide, which the added thickness mostly repeats.", "note": "This is one small glass. Its step scatters from glass to glass by 0.6 to 1.2 V, depending on the layer, so only the mean of many is a prediction. A state's shares are as the DFT code divides it among the atoms, and another division would give other shares.", "zero_of_the_shifts": "The blank only adds HfO₂ to HfO₂, which should shift nothing, yet its vacuum step lies 0.26 ± 0.05 V from that of the stack with no layer, for an unknown cause. So the zero of these shifts is unsure by about that much, and those from the blank were mostly more negative than the measured ones.", "threshold_shift_of_all_cells_V": {"mean": -1.181, "standard_error": 0.086, "cells": 126, "mean_from_the_stack_with_no_layer": -0.92}, "r2SCAN": {"vacuum_step_hafnia_less_silica_eV": 1.049, "slab_gap_eV": 3.176, "highest_filled_state_shares": {"O": 0.95, "Si": 0.0, "Hf": 0.05, "Nb": 0.0, "Na": 0.0}, "lowest_empty_state_shares": {"O": 0.68, "Si": 0.26, "Hf": 0.0, "Nb": 0.0, "Na": 0.05}, "threshold_shift_V": -2.103, "largest_force_left_eV_per_angstrom": 0.089, "dopants": {"Na": {"effective_coordination_number": 3.64, "oxygen_bond_angstrom": 2.397, "share_of_its_oxygens_on_Si": 0.31, "share_of_its_oxygens_on_Hf": 0.54}, "Nb": {"effective_coordination_number": 4.19, "oxygen_bond_angstrom": 1.888, "share_of_its_oxygens_on_Si": 0.0, "share_of_its_oxygens_on_Hf": 0.73}}, "Si_O_Si_bridges": 48, "oxygens_on_one_Si": 1, "O_O_bonds": 0}, "structure_from_the_learned_potentials": {"cell_angstrom": [10.5, 10.5, 29.0], "elements": "O Si O O O Si Si Si Si O O Si O O Si O O Si O O O Si O O O O O Si Si Si O O O O O Si O Si O Si O O O Si Si O O O Si Si O O Si O Si O O O O O O Si O O Si O O O O O O Si Hf O O Hf O Hf O Hf O O Hf O Hf O O O O O Hf Hf Hf O O Hf O O O Hf O Hf O Hf O O O O Hf Hf Hf Hf O Hf O O O Hf O O O O O Hf O Hf O O O O Hf O O O O Hf O O O O O Hf O O O Nb Na Nb O Nb O O O Na O O O Nb O O O O Na Na", "tags": "00010110100001111010110111100011010001011100000110011110100001100101011122221121112222111111222122112222111122111222211221212211111221112122221111111111111111111111", "positions_angstrom": [[9.705, 2.914, 5.23], [5.353, 4.503, 6.641], [2.316, 9.972, 5.755], [6.138, 3.755, 10.556], [0.91, 6.389, 7.571], [9.086, 6.249, 12.181], [5.151, 0.042, 11.695], [0.956, 6.766, 5.972], [1.574, 7.094, 11.579], [6.154, 0.969, 7.836], [7.594, 1.298, 5.668], [10.492, 2.656, 8.38], [0.578, 3.699, 7.285], [7.481, 8.672, 10.15], [4.927, 2.713, 10.797], [1.668, 7.313, 9.96], [2.166, 10.104, 10.168], [9.18, 1.547, 6.007], [5.138, 10.079, 10.089], [6.654, 5.392, 6.262], [1.046, 3.669, 11.645], [2.223, 9.936, 11.797], [1.204, 1.643, 8.758], [0.88, 0.107, 12.406], [9.08, 5.959, 13.824], [5.569, 1.598, 11.783], [9.07, 4.564, 11.89], [7.882, 5.614, 7.267], [3.874, 9.891, 6.292], [2.011, 6.292, 8.756], [0.128, 6.913, 12.164], [6.327, 6.33, 9.821], [5.508, 2.968, 6.124], [2.552, 5.813, 11.916], [10.183, 0.298, 5.657], [0.75, 9.684, 6.22], [4.953, 0.424, 5.589], [7.783, 7.174, 9.579], [9.308, 1.839, 7.605], [2.351, 4.413, 11.077], [10.122, 0.061, 10.096], [3.642, 3.513, 11.3], [0.666, 5.363, 5.148], [6.073, 1.426, 6.271], [3.725, 6.947, 6.454], [9.153, 5.271, 6.422], [5.13, 4.514, 8.262], [2.194, 4.85, 9.495], [9.966, 3.416, 11.278], [10.303, 4.247, 5.964], [4.221, 5.457, 5.996], [9.881, 3.35, 9.673], [0.963, 0.093, 9.18], [8.763, 9.939, 12.197], [6.322, 4.763, 9.337], [3.804, 10.355, 7.856], [9.574, 1.964, 11.909], [2.442, 7.147, 5.518], [4.506, 8.368, 6.217], [0.769, 9.697, 7.854], [0.193, 8.203, 5.754], [7.606, 8.878, 11.798], [4.41, 3.916, 18.347], [7.91, 7.113, 7.918], [4.909, 0.551, 8.805], [2.312, 8.376, 12.212], [7.689, 4.542, 8.488], [4.419, 1.947, 9.457], [3.37, 6.848, 8.05], [3.649, 0.004, 12.292], [8.954, 6.484, 10.393], [9.933, 0.405, 11.678], [0.884, 6.467, 23.413], [0.875, 2.465, 21.845], [0.883, 4.99, 22.029], [4.381, 1.213, 23.426], [7.763, 3.646, 18.097], [5.85, 10.304, 18.564], [2.633, 5.317, 23.845], [0.645, 2.51, 19.746], [1.462, 6.818, 17.976], [6.034, 9.5, 16.36], [6.131, 3.877, 22.319], [6.133, 0.065, 23.852], [0.88, 1.21, 23.425], [7.879, 10.244, 22.031], [1.332, 1.329, 18.228], [3.823, 3.543, 13.974], [6.008, 6.699, 15.508], [2.765, 6.205, 20.024], [2.594, 5.09, 18.32], [4.489, 2.436, 19.723], [7.882, 6.466, 23.416], [4.378, 7.714, 21.838], [0.881, 10.245, 22.024], [6.11, 5.062, 18.6], [2.63, 2.507, 23.8], [7.877, 2.467, 21.84], [4.43, 8.821, 18.172], [7.395, 2.455, 16.22], [6.134, 7.756, 23.793], [7.881, 1.215, 23.424], [4.382, 10.242, 22.036], [2.631, 3.875, 22.324], [9.726, 8.772, 20.186], [9.496, 3.718, 20.154], [2.586, 8.81, 20.192], [3.417, 7.843, 15.448], [6.131, 9.128, 22.321], [9.63, 9.131, 22.31], [8.048, 6.154, 15.482], [9.456, 4.976, 18.218], [7.558, 4.218, 15.379], [4.382, 6.461, 23.42], [2.625, 7.759, 23.79], [9.624, 2.511, 23.802], [7.877, 7.716, 21.831], [0.961, 7.639, 19.744], [5.384, 2.448, 16.057], [9.632, 5.322, 23.843], [4.381, 4.99, 22.03], [0.809, 4.07, 18.355], [9.632, 7.762, 23.78], [4.301, 7.575, 19.757], [4.378, 2.463, 21.84], [2.63, 9.128, 22.316], [7.382, 1.083, 17.806], [2.078, 1.636, 15.485], [9.657, 6.403, 19.564], [6.139, 6.451, 19.98], [7.978, 7.694, 19.634], [9.633, 0.067, 23.841], [6.132, 5.315, 23.844], [10.158, 10.093, 16.472], [6.184, 9.499, 12.338], [7.907, 2.175, 19.679], [2.627, 0.065, 23.844], [4.265, 1.011, 18.434], [7.881, 4.994, 22.028], [0.884, 7.716, 21.827], [6.128, 2.508, 23.794], [9.63, 3.879, 22.324], [8.413, 8.253, 15.42], [7.66, 6.253, 17.887], [7.878, 0.764, 15.214], [4.871, 7.865, 16.46], [4.068, 5.841, 14.153], [8.068, 9.761, 16.341], [6.186, 3.704, 20.172], [3.606, 2.917, 15.586], [9.793, 5.696, 16.424], [9.604, 1.229, 19.681], [7.81, 9.063, 18.182], [4.626, 7.897, 9.709], [6.081, 8.952, 20.172], [2.823, 4.444, 16.316], [6.195, 1.154, 20.089], [0.557, 1.231, 16.588], [9.752, 2.501, 16.351], [2.608, 3.32, 20.138], [4.519, 6.367, 17.887], [7.841, 7.417, 12.394], [10.198, 4.147, 14.712], [0.807, 7.62, 15.997]]}, "structure_after_r2SCAN": {"cell_angstrom": [10.5, 10.5, 29.0], "elements": "O Si O O O Si Si Si Si O O Si O O Si O O Si O O O Si O O O O O Si Si Si O O O O O Si O Si O Si O O O Si Si O O O Si Si O O Si O Si O O O O O O Si O O Si O O O O O O Si Hf O O Hf O Hf O Hf O O Hf O Hf O O O O O Hf Hf Hf O O Hf O O O Hf O Hf O Hf O O O O Hf Hf Hf Hf O Hf O O O Hf O O O O O Hf O Hf O O O O Hf O O O O Hf O O O O O Hf O O O Nb Na Nb O Nb O O O Na O O O Nb O O O O Na Na", "tags": "00010110100001111010110111100011010001011100000110011110100001100101011122221121112222111111222122112222111122111222211221212211111221112122221111111111111111111111", "positions_angstrom": [[9.705, 2.914, 5.23], [5.353, 4.503, 6.641], [2.316, 9.972, 5.755], [6.181, 3.727, 10.536], [0.91, 6.389, 7.571], [9.072, 6.242, 12.25], [5.149, 0.036, 11.693], [0.956, 6.766, 5.972], [1.535, 7.086, 11.586], [6.154, 0.969, 7.836], [7.594, 1.298, 5.668], [10.492, 2.656, 8.38], [0.578, 3.699, 7.285], [7.489, 8.668, 10.15], [4.954, 2.71, 10.804], [1.628, 7.296, 9.958], [2.169, 10.102, 10.156], [9.18, 1.547, 6.007], [5.138, 10.074, 10.082], [6.654, 5.392, 6.262], [1.102, 3.564, 11.567], [2.221, 9.929, 11.788], [1.204, 1.643, 8.758], [0.873, 0.088, 12.39], [9.017, 5.951, 13.874], [5.587, 1.584, 11.778], [9.161, 4.564, 11.924], [7.882, 5.614, 7.267], [3.874, 9.891, 6.292], [2.011, 6.292, 8.756], [0.089, 6.963, 12.184], [6.313, 6.329, 9.811], [5.508, 2.968, 6.124], [2.484, 5.792, 11.912], [10.183, 0.298, 5.657], [0.75, 9.684, 6.22], [4.953, 0.424, 5.589], [7.78, 7.167, 9.59], [9.308, 1.839, 7.605], [2.373, 4.398, 11.064], [10.114, 0.052, 10.085], [3.71, 3.571, 11.3], [0.666, 5.363, 5.148], [6.073, 1.426, 6.271], [3.725, 6.947, 6.454], [9.153, 5.271, 6.422], [5.13, 4.514, 8.262], [2.226, 4.849, 9.476], [9.998, 3.396, 11.277], [10.303, 4.247, 5.964], [4.221, 5.457, 5.996], [9.869, 3.352, 9.664], [0.961, 0.092, 9.184], [8.745, 9.944, 12.189], [6.326, 4.761, 9.339], [3.804, 10.355, 7.856], [9.571, 1.951, 11.892], [2.442, 7.147, 5.518], [4.506, 8.368, 6.217], [0.769, 9.697, 7.854], [0.193, 8.203, 5.754], [7.601, 8.87, 11.802], [4.383, 3.841, 18.446], [7.91, 7.113, 7.918], [4.909, 0.551, 8.805], [2.318, 8.364, 12.174], [7.689, 4.542, 8.488], [4.423, 1.944, 9.467], [3.37, 6.848, 8.05], [3.644, 0.003, 12.278], [8.926, 6.444, 10.409], [9.926, 0.392, 11.672], [0.859, 6.384, 23.526], [0.85, 2.382, 21.958], [0.858, 4.908, 22.142], [4.356, 1.13, 23.538], [7.726, 3.565, 18.186], [5.838, 10.243, 18.691], [2.608, 5.234, 23.958], [0.619, 2.444, 19.862], [1.436, 6.741, 18.095], [6.025, 9.396, 16.414], [6.106, 3.794, 22.432], [6.108, -0.018, 23.964], [0.855, 1.127, 23.538], [7.854, 10.161, 22.144], [1.336, 1.257, 18.363], [3.715, 3.43, 14.046], [5.968, 6.571, 15.65], [2.748, 6.115, 20.138], [2.568, 5.016, 18.445], [4.458, 2.367, 19.832], [7.857, 6.383, 23.528], [4.353, 7.631, 21.95], [0.856, 10.162, 22.136], [6.077, 4.994, 18.705], [2.605, 2.424, 23.912], [7.852, 2.384, 21.952], [4.429, 8.756, 18.275], [7.37, 2.382, 16.33], [6.109, 7.673, 23.906], [7.856, 1.132, 23.536], [4.358, 10.158, 22.149], [2.606, 3.792, 22.436], [9.695, 8.691, 20.287], [9.463, 3.65, 20.244], [2.563, 8.729, 20.289], [3.399, 7.793, 15.563], [6.106, 9.045, 22.434], [9.606, 9.048, 22.422], [8.013, 6.071, 15.6], [9.433, 4.89, 18.318], [7.653, 4.102, 15.417], [4.357, 6.378, 23.533], [2.6, 7.676, 23.903], [9.599, 2.428, 23.914], [7.852, 7.633, 21.943], [0.932, 7.566, 19.863], [5.372, 2.441, 16.113], [9.608, 5.239, 23.956], [4.356, 4.907, 22.143], [0.79, 3.998, 18.456], [9.607, 7.679, 23.893], [4.277, 7.506, 19.873], [4.353, 2.38, 21.953], [2.605, 9.044, 22.428], [7.356, 0.99, 17.899], [2.049, 1.571, 15.613], [9.619, 6.326, 19.65], [6.128, 6.369, 20.083], [7.955, 7.622, 19.749], [9.608, -0.016, 23.954], [6.107, 5.232, 23.956], [10.128, 10.015, 16.589], [6.169, 9.477, 12.325], [7.879, 2.111, 19.799], [2.602, -0.018, 23.957], [4.265, 0.956, 18.52], [7.856, 4.911, 22.141], [0.859, 7.633, 21.94], [6.104, 2.425, 23.907], [9.605, 3.796, 22.437], [8.394, 8.173, 15.524], [7.631, 6.158, 17.954], [7.864, 0.698, 15.312], [4.85, 7.797, 16.58], [3.888, 5.712, 14.519], [8.036, 9.686, 16.445], [6.16, 3.628, 20.27], [3.564, 2.856, 15.688], [9.768, 5.617, 16.509], [9.574, 1.168, 19.776], [7.779, 8.969, 18.273], [4.564, 7.847, 9.884], [6.063, 8.872, 20.28], [2.838, 4.425, 16.392], [6.171, 1.075, 20.202], [0.551, 1.138, 16.731], [9.747, 2.406, 16.512], [2.583, 3.251, 20.239], [4.488, 6.304, 18.008], [7.83, 7.415, 12.395], [10.026, 4.019, 14.838], [0.688, 7.579, 16.166]]}, "run_times": ["melt and quench of 2 cells with the learned potential PET-MAD, 64 runs (164 atoms): 2,143 to 8,063 s each on 4 vCPUs (AMD EPYC, Intel Xeon).", "r²SCAN relaxation, 127 runs (164 atoms): 98 to 1,112 s each on 16 vCPUs (AMD EPYC, Intel Xeon).", "HSE06 single point, 3 runs (164 atoms): 463 to 929 s each on 16 vCPUs (AMD EPYC, Intel Xeon)."]}